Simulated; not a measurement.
{"step": "AlH(CH3)Br* → Al(CH3)Br* + H*", "face": "Al₃Ta(110)", "about": "Part of a network of reactions for the thermal atomic layer deposition of Al3Ta on itself. The slab was cut from the crystal at rev-vdW-DF2's lattice (a = 3.846, c = 8.550 Å), and is 8.1 Å thick, with its lowest 57% of atoms held and Al outermost. In rev-vdW-DF2 it had the lowest surface energy of 23 endings of 9 low-index faces that aren't polar, each in its smallest cell, at chemical potentials midway between those of the film's equilibria with its two neighbouring solids. In rev-vdW-DF2's tests of this slab with Cl, CO and an adatom, a finer k-mesh than the energies' moved an energy of adsorption by up to 0.01 eV (0.7%), a wider cell (where the site was the same) by 0.01 eV (0.6%), and more held layers by 0.04 eV (2.3%), where the percentages are of those energies' mean size.", "method": "Plane-wave PAW DFT in our DFT code. rev-vdW-DF2 made the structures and vibrations, from starts that learned potentials proposed, and r²SCAN+rVV10, optB88-vdW and RPBE are single points on those structures. optB88-vdW is close kin to rev-vdW-DF2, so their agreement shows little, and RPBE has no dispersion, so it binds large fragments too weakly. A star marks what is adsorbed. Each fragment is alone in its cell on a clean face, where a film that grows is crowded and rough. Energies are electronic, with no zero-point energy unless they say so. The slab is Al66Ta18, with its lowest 48 atoms held, in a cell of 1.40 nm² by 25 Å, with a dipole correction. Its k-mesh is 2×2 shifted for structures and 3×3 for energies, which are extrapolated from a Gaussian smearing of 0.2 eV. Each energy had a search for lower electronic states. rev-vdW-DF2's also tested for a magnet, and the other methods have spin only where it found one. Wavenumbers are with the slab held still, so by the reduced mass the stretch of a bond to one of its atoms is too low, by up to about half where that atom is much the lighter. Reactants and products are each at their lowest found, and apart, from runs that aren't among those timed here. Free molecules and solids were relaxed in rev-vdW-DF2 too, in cells and meshes of their own, and each method has one cutoff for them and the slab. Atoms count as bonded within 1.22 times the sum of their covalent radii plus 0.1 Å, and hollows of different stacking aren't told apart.", "search": "The learned potential PET-MAD began 18 scans and 40 guesses with the bonds half made, and refined the lowest, which it also tried at 24 other places. Another learned potential climbed from 32 copies of the lowest tops. DFT tried 4 of the lowest paths, and a lower one may exist. Moves between sites and conformers are taken to be faster than the step. One calculator jumped between all these structures, which is the likely cause of any warning on its trajectory's energy.", "known_errors": ["Against 15 barriers of small molecules on Ru, Rh, Ir and NiAl, derived from measurements (three are those of functionals that match molecular beams, one of them RPBE), the mean absolute error was 0.41 eV (46% of the mean size) in rev-vdW-DF2, 0.50 (55%) in r²SCAN+rVV10, 0.35 (39%) in optB88-vdW and 0.16 (18%) in RPBE. On average rev-vdW-DF2 put the 7 from the gas 0.56 eV (77%) too low, the 5 splittings on the surface 0.29 eV (31%) too low and the 3 recombinations 0.28 eV (22%) too high. In rev-vdW-DF2, 29 differences between them of over 0.2 eV (0.87 on average) were 58% off, and 86% had the right sign. So rev-vdW-DF2 missed our pass mark (0.2 eV and 25%, with differences under 50% off and 85% right in sign). RPBE met it. Trends between faces are barely tested. No measured case had a halogen, a precursor or a large ligand, or was on Mo or a silicide.", "In all 26 whole reactions that were checked against tabulated enthalpies (of metal halides, carbonyls and RuO₄), all four methods put the way from the gaseous precursor to the film too far uphill, by a mean 1.6 to 1.9 eV a molecule (47% to 57% of the mean size). Their spread doesn't show this error, and how it's shared among the steps is unknown.", "A random 162 steps were searched again on PET-MAD alone, about three times as hard and from another seed. In rev-vdW-DF2 its top was over 0.1 eV lower (about 14% of a typical barrier) in 24, and that much higher in 11. Only 10 of the lower ones were converged saddles that lead to the products, and those were at most 0.5 eV lower.", "As a test of the program alone, VASP made r²SCAN+rVV10 single points on the same structures for 1099 steps of smaller fragments without spin. Its barriers differed from our DFT code's by a mean 0.004 eV (0.6% of their mean size), and by at most 0.03."], "outcome": "The top is a saddle that was converged on DFT's forces, with a negative curvature along its mode. DFT relaxations from its two sides gave the structures before and after it. Those could stop at 0.05 eV/Å, so either may be a shelf and no true minimum.", "top_above_the_reactants_eV": {"rev-vdW-DF2": 0.45, "r²SCAN+rVV10": 0.51, "optB88-vdW": 0.48, "RPBE": 0.45, "range": "0.06 eV, 13% of their mean size (0.06 eV without RPBE)"}, "top_above_the_free_molecule_eV": {"rev-vdW-DF2": -1.6, "r²SCAN+rVV10": -1.75, "optB88-vdW": -1.54, "RPBE": -0.91, "range": "0.84 eV, 58% of their mean size (0.21 eV without RPBE)", "signs": "agree"}, "reaction_energy_eV": {"rev-vdW-DF2": 0.64, "r²SCAN+rVV10": 0.7, "optB88-vdW": 0.66, "RPBE": 0.61, "range": "0.09 eV, 14% of their mean size (0.06 eV without RPBE)", "signs": "agree"}, "rates": {"about": "By transition-state theory, at kT/h over the highest in free energy of the top and the two sides, with no tunnelling, diffusion or count of equivalent paths. Where two fragments meet, a constant is per site, and is to be multiplied by both coverages. The adsorbate's atoms vibrate harmonically on a rigid slab, with imaginary modes and those under 50 cm⁻¹ raised to that, which understates the entropy of what is loosely bound.", "°C": [200, 300, 400], "forward": {"rev-vdW-DF2_zero_point_change_to_the_top_eV": -0.06, "rev-vdW-DF2_prefactor_over_the_top_at_300_°C_per_s": "1.6e+13", "log10_rate_constant_per_s": {"rev-vdW-DF2": [7.0, 8.2, 9.1], "r²SCAN+rVV10": [6.3, 7.7, 8.6], "optB88-vdW": [6.7, 8.0, 8.9], "RPBE": [7.3, 8.4, 9.3], "range": [1.0, 0.7, 0.7], "range_without_RPBE": [0.7, 0.5, 0.5]}}, "backward": "In every method its free energy only falls, so it's at the theory's ceiling of kT/h, about 1e13 per s.", "from_the_gas": {"about": "Of an ideal gas that is trapped at every collision, and then either leaves or takes this step, on 15 sites a nm².", "collisions_per_site_and_s_at_10_Pa": [7300.0, 6600.0, 6100.0], "log10_chance_per_collision": {"rev-vdW-DF2": [0.0, 0.0, 0.0], "r²SCAN+rVV10": [0.0, 0.0, 0.0], "optB88-vdW": [0.0, 0.0, 0.0], "RPBE": [0.0, 0.0, 0.0], "range": [0.0, 0.0, 0.0], "range_without_RPBE": [0.0, 0.0, 0.0]}}}, "in_rev-vdW-DF2": {"apart": {"AlH(CH3)Br*": "Al to 3 Al and 1 Ta; Br to 1 Al; H to 1 Al", "Al(CH3)Br*": "Al to 4 Al and 1 Ta; Br to 1 Al", "H*": "H to 2 Al"}, "along_the_path": {"before": {"eV_against_the_top_on_the_structures_mesh": -0.42, "parting_Al1–H7_Å": 1.82, "bonded": "Al to 3 Al and 1 Ta; Br to 1 Al; H to 1 Al"}, "top": {"eV_against_the_top_on_the_structures_mesh": 0.0, "parting_Al1–H7_Å": 2.58, "bonded": "Al to 4 Al and 1 Ta; Br to 1 Al; H to 1 Al"}, "after": {"eV_against_the_top_on_the_structures_mesh": -0.04, "parting_Al1–H7_Å": 2.75, "bonded": "Al to 4 Al and 1 Ta; Br to 1 Al; H to 2 Al"}}, "at_the_top": {"bonds_to_the_slab_Å": {"Al1–Ta(s)": [2.68], "Al1–Al(s)": [2.89, 2.89, 2.99, 3.02], "Br2–Al(s)": [2.58], "H7–Al(s)": [1.71]}, "own_bonds_Å": {"Al1–Br2": 2.54, "Al1–C3": 1.98, "C3–H4": 1.1, "C3–H5": 1.1, "C3–H6": 1.1}, "bader_charge_e": -1.02, "bader_charges_e": {"Al1": 1.3, "Br2": -0.82, "C3": -0.72, "H4": 0.01, "H5": 0.01, "H6": -0.01, "H7": -0.79}, "work_function_eV": {"clean": 4.01, "with_it": 4.24}, "d_band_centre_of_the_bonded_atoms_when_clean_eV": 0.47, "largest_move_of_a_slab_atom_Å": 0.17, "wavenumbers_cm-1": "350i 32 42 71 94 110 143 166 204 258 566 606 629 655 1167 1380 1391 1398 2922 2996 3009", "structure_Å": "Al1 0.00 0.00 1.43; Br2 1.69 -1.51 2.58; C3 -1.18 0.39 2.97; H4 -1.24 -0.49 3.62; H5 -0.78 1.23 3.57; H6 -2.20 0.66 2.65; H7 0.49 2.53 1.44; Ta(s) 0.17 0.01 -1.24; Al(s) 1.59 -2.15 0.09; Al(s) -1.17 2.22 -0.01; Al(s) -1.21 -2.16 -0.06; Al(s) 1.57 2.23 0.15"}}, "notes": ["No barrier was sought between the gas and its adsorbed state.", "In rev-vdW-DF2, r²SCAN+rVV10, optB88-vdW, RPBE the top lies below the reactants or the products, so the barrier is only the rise to the higher of those."], "notes_on_the_results": {"doubts": ["The minimum just after the top lies 0.20 eV below the products apart, so the way back from there is that much higher."]}, "run_times": ["a search for a fragment's poses with the learned potential PET-MAD (91 atoms): 654 s on 16 vCPUs (Intel Xeon).", "a search for a step's saddles with the learned potential PET-MAD (91 atoms): 596 s on 16 vCPUs (AMD EPYC).", "rev-vdW-DF2 search for a saddle and its ends in our DFT code, with the learned potential PET-MAD choosing the steps, 2 runs (91 atoms): 519 to 862 s each on 16 vCPUs (AMD EPYC, Intel Xeon).", "rev-vdW-DF2 relaxation of a slab in our DFT code (84 atoms): 35 s on 16 vCPUs (AMD EPYC).", "rev-vdW-DF2 single point on a slab in our DFT code, with a search for lower electronic states, 3 runs (84 to 91 atoms): 18 to 976 s each on 16 vCPUs (AMD EPYC, Intel Xeon).", "r²SCAN+rVV10 single point on a slab in our DFT code, with a search for lower electronic states, 2 runs (84 to 91 atoms): 126 to 252 s each on 16 vCPUs (AMD EPYC).", "optB88-vdW single point on a slab in our DFT code, with a search for lower electronic states, 2 runs (84 to 91 atoms): 29 to 48 s each on 16 vCPUs (AMD EPYC).", "RPBE single point on a slab in our DFT code, with a search for lower electronic states, 2 runs (84 to 91 atoms): 28 to 71 s each on 16 vCPUs (AMD EPYC, Intel Xeon).", "searches for saddles and their ends with a learned potential, and not DFT (91 atoms): 28 s on one shared H100.", "rev-vdW-DF2 force constants of an adsorbate by finite differences in our DFT code, 2 runs (91 atoms): 379 to 539 s each on 16 vCPUs (AMD EPYC, Intel Xeon)."]}